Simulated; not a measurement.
{"formula": "CrF5", "space_group": "C2/c", "property": "relaxed structure and formation energy", "method": {"name": "r²SCAN+U+rVV10 (U = 1 eV on Cr)", "program": "dft", "known_error": "On oxides and halides with a U in our tests, it missed measured formation enthalpies by 0.03 eV per atom and volumes by 2% on average; but in 131 F-rich crystals, r²SCAN+rVV10, mostly without a U, made every volume smaller than the measured one, by 6% on average. Its competing phases and elements may have used any of our builds. Put on one zero, their energies agreed within 0.13 meV per atom in nine of ten, but about one magnetic run in fifty ended in another state."}, "notes": ["The hull is built from a list of measured and predicted phases of these elements, in the same method. Most of those were relaxed by a learned potential and then loosely by DFT, which in a few left the potential's cell as it was.", "The energies of the metals with a U, and of O₂, F₂ and Cl₂, each have a shift that is fitted to measured formation enthalpies.", "In our tests on fluorides of Cr and Co, the method favoured the metal's higher valence by about 0.2 eV per metal atom, which bears on the energy above the hull.", "A label such as F1 counts that element's sites, in the structure's order.", "The formation energy is relative to Cr's fitted energy and F₂'s fitted energy.", "In our tests on five chlorides and bromides, the gap in r²SCAN with a U was up to 1.5 eV too narrow. We have tested no fluoride, whose gap may be several eV too narrow.", "r²SCAN+U+rVV10 can choose the wrong magnetic order, or give one to a crystal that really has none."], "caution": "Some of these results are doubtful; see the notes after them.", "structure": {"cell": {"a": 9.223, "b": 4.767, "c": 6.982, "beta": 112.02}, "sites": [["Cr", "4a", 0, 0, 0], ["F", "4e", 0, 0.1537, 0.25], ["F", "8f", 0.0924, 0.2985, 0.9626], ["F", "8f", 0.181, 0.1454, 0.6306]], "relaxed_in": "r²SCAN+U+rVV10 (U = 1 eV on Cr)", "before_relaxation": {"source": "a calculated one from the Materials Project", "space_group": "C2/c", "cell": {"a": 8.773, "b": 6.193, "c": 7.47, "beta": 114.94}, "sites": [["Cr", "4a", 0, 0, 0], ["F", "4e", 0, 0.0763, 0.25], ["F", "8f", 0.0069, 0.28, 0.9495], ["F", "8f", 0.2233, 0.0215, 0.6122]]}}, "values": {"formation_energy_eV_per_atom": -2.234, "energy_above_hull_meV_per_atom": 53, "band_gap_eV": 0.71, "gap_is_direct": false, "least_direct_gap_eV": 0.77, "density_g_per_cm3": 3.43, "volume_Å3_per_atom": 11.86, "magnetic_order": "ferromagnetic", "kind_of_order_is_decided_in_this_method": true, "net_moment_μB_per_formula_unit": 1.0, "dimensions_of_bonding": 1, "is_polar": false, "nearest_neighbours_Å": {"Cr–F": 1.72}, "neighbours": {"Cr": "6 F (2 at 1.72, 2 at 1.73 and 2 at 1.89 Å) [CrF₆ octahedron, uneven bonds]", "F1": "2 Cr at 1.89 Å (134° apart)", "F2": "1 Cr at 1.73 Å", "F3": "1 Cr at 1.72 Å"}, "shortest_distances_of_other_pairs_Å": {"Cr–Cr": 3.49}, "lowest_mixture_of_other_formulas": [{"formula": "CrF6", "space_group": "R-3", "share_of_atoms": 0.583, "formation_energy_eV_per_atom": -2.011, "structure_is_from": "the Materials Project"}, {"formula": "CrF4", "space_group": "C2/c", "share_of_atoms": 0.417, "formation_energy_eV_per_atom": -2.605, "structure_is_from": "the Materials Project"}], "energy_above_that_mixture_meV_per_atom": 24}, "measured": ["Measured on CrF5 (Pbcm): formation enthalpy -1244 kJ/mol (give or take 0.021, at 298 K, from gas-phase and heterogeneous equilibria).", "Measured on CrF5 (Pbcm): formation enthalpy -1244 kJ/mol, or -2.149 eV per atom (give or take 0.021, at 298 K, from gas-phase and heterogeneous equilibria)."], "notes_on_the_results": {"notes": ["DFT reaches this structure both by itself and after a learned potential has taken the relaxation's first steps. No distortion of lower symmetry was looked for, except any that an order of spins or orbitals brings, so the crystal may be unstable against one.", "The crystal's relaxation moved far from the starting structure.", "Through its 6 F, Cr shares corners with 2 Cr (Cr–F–Cr 134°).", "The strongest bonds, judged by their lengths, form chains, and the shortest contact between those is F–F at 2.75 Å.", "The crystal lies 53 meV per atom above another structure of this formula, one from the Materials Project in space group Pbcm. That structure has a formation energy of −2.287 eV per atom and 12.8 Å³ per atom, and is listed with 24 atoms in its primitive cell. On its own mesh of k-points, that structure's gap is 1.1 eV in r²SCAN+U+rVV10 (a full calculation may find another magnetic order, and a gap that differs by about 1 eV). The Materials Project or the COD lists a sample in that space group.", "Occupations of the d shells' natural orbitals, out of 1 for each spin, with U = 1 eV on Cr: Cr, majority 0.96, 0.42, 0.39, 0.37, 0.32 and minority 0.38, 0.32, 0.30, 0.29, 0.21.", "The electrons with a U may settle in several states, and this is the lowest that a search found in this cell.", "The band gap is indirect, from a point near k = (0, 0.65, 0) to Γ. Both edges of the gap belong to the majority spin. The least direct gap within one spin lies at the zone-boundary point k = (0.5, 0.5, 0). Here k is in the reciprocal axes of the conventional cell."]}, "run_times": {"relaxation_and_ground_state": ["The learned potential PET-OMat, first guess at the structure, which DFT may not use (12 atoms): 13 s on 4 vCPUs (AMD EPYC).", "r²SCAN+U+rVV10 single point, 11 runs (12 atoms): from 16 s (98 k-points, light settings) to 30 s (108 k-points, spin-polarised, light settings) on 4 vCPUs (Intel Xeon), summing to 4.5 min.", "r²SCAN+U+rVV10 single point, 15 runs (spin-polarised): from 6 s (24 atoms, 48 k-points, light settings) to 47 s (24 atoms, 54 k-points, light settings) on 16 vCPUs, summing to 3.2 min.", "r²SCAN+U+rVV10 search for the lowest filling of the orbitals, 3 runs (12 atoms, spin-polarised, light settings): from 24 s to 4.4 min (both of those: 18 k-points) on 4 vCPUs (Intel Xeon), summing to 8.1 min.", "r²SCAN+U+rVV10 relaxation, 10 runs (spin-polarised): from 9 s (12 atoms, 288 k-points, 2 steps) to 50 s (12 atoms, 128 k-points, 11 steps) on 16 vCPUs, summing to 3.9 min.", "r²SCAN+U+rVV10 single point with band energies, 2 runs (12 atoms, 320 k-points, spin-polarised): 14 s (bands at 254 k-points) and 16 s (bands at 36 k-points) on 16 vCPUs.", "Together these used 2.9 vCPU-hours."]}}